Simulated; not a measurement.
{"formula": "La2Ag2As3", "space_group": "C2/m", "property": "spin–orbit splittings at the band edges", "method": {"name": "r²SCAN with spin–orbit coupling", "program": "dft", "known_error": "In our tests on 11 semiconductors with no atom heavier than tellurium, r²SCAN's split-off energies were typically 5% under the measured ones (in Carrier and Wei, arXiv:cond-mat/0403409), while its gaps are usually too narrow, and its spin splittings have had only one test against measurement (Sakano et al., arXiv:1205.3005)."}, "notes": ["The bands, and so the gap, were made self-consistent with spin–orbit coupling, with no atom moved.", "The crystal has an inversion, which with time reversal keeps every level twofold, so no band's spins are split.", "Coordinates of k are in the reciprocal axes of the conventional cell."], "caution": "The crystal's structure or ground state is in some doubt; see the notes after the results.", "values": {"r²SCAN_gap_without_the_coupling_eV": 0.19, "r²SCAN_gap_with_the_coupling_eV": 0.17, "valence_top_at": "near k = (0.34, 0, 0.09)", "conduction_bottom_at": "zone-boundary point k = (1, 0, 0)", "valence_spin_splitting_meV": 0, "valence_spin_splitting_coefficient_α_eV_Å": 0, "conduction_spin_splitting_meV": 0, "conduction_spin_splitting_coefficient_α_eV_Å": 0}, "structure": {"cell": {"a": 15.846, "b": 4.376, "c": 12.137, "beta": 125.87}, "sites": [["La", "4i", 0.1055, 0, 0.44], ["La", "4i", 0.2394, 0, 0.8383], ["Ag", "4i", 0.0857, 0, 0.1521], ["Ag", "4i", 0.4529, 0, 0.1801], ["As", "4i", 0.1273, 0, 0.9706], ["As", "4i", 0.3347, 0, 0.678], ["As", "4i", 0.4214, 0, 0.3811]], "relaxed_in": "r²SCAN", "starting_structure": "a calculated one from the Alexandria database"}, "ground_state": {"method": "r²SCAN", "program": "dft", "energy_above_hull_meV_per_atom": 54, "magnetic_order": "none"}, "notes_on_the_results": {"notes": ["Without the coupling, neither edge is a threefold level that lies clear of the other bands, so no split-off energy is given.", "The remaining notes are on the crystal's structure and ground state.", "In r²SCAN, a gap as narrow as this crystal's is often half the real one, or less."]}, "run_times": {"this_property": ["r²SCAN+SOC single point with band energies (14 atoms, 48 k-points, with a search for the band edges over many further k-points): 17 s on 16 vCPUs (AMD EPYC)."]}}